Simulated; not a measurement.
{"formula": "C4H12CaO10", "space_group": "P-1", "property": "point defect", "of": {"defect": "O vacancy", "site": ["O", "2i", 0.2978, 0.1417, 0.4013]}, "method": {"name": "HSE06 supercell at one k-point, with the atoms held where r²SCAN+rVV10 left them after a search in PBEsol, and corrected for its size", "program": "VASP 6.6.1, with our DFT code for the band gap and the permittivities, and pydefect 0.10.1 for the correction", "known_error": "Seven anion vacancies' levels were 0.5 eV from measured ones on average."}, "notes": ["Charges from +2 to −2 were calculated, in a supercell of 108 atoms whose images lie 8.5 Å apart. There, at one mean-value k-point, away from Γ, VASP relaxed 15 defect structures with PBEsol, and then, with r²SCAN+rVV10, the best at each charge that the defect held. A relaxation stops, often at its first step in the second functional, once it is predicted to gain under 4 meV more in the first or 8 meV in the second, and that gain is counted. One that runs out of steps may have up to 50 meV left. The size correction (after Kumagai and Oba) uses a static permittivity of 4.1 to 4.8 by axis. Of three sites it is on the one that is lowest at a charge of 0, by 0.25 and 1.70 eV in PBEsol. Its other charges were started only there, and on another site its levels may differ. Of the ten sites that O has, only three were calculated.", "VASP then ran HSE06 on one of the defect's structures and on the perfect cell, with the atoms held. Those are the states that were stable in r²SCAN or might become so, and the hybrid hasn't tested any other charge. The valence-band top is the perfect cell's highest level, moved by r²SCAN's step from its k-point to the true top, and the gap of 6.1 eV is HSE06's by our DFT code.", "The remaining notes are on the crystal's structure and ground state.", "The gap in r²SCAN+rVV10 is typically 20 to 30% too narrow, by our tests."], "caution": "Some of these results are doubtful; see the notes after them.", "structure": {"cell": {"a": 6.097, "b": 8.205, "c": 10.229, "alpha": 94.67, "beta": 105.09, "gamma": 108.43}, "sites": [["Ca", "2i", 0.1491, 0.3026, 0.2263], ["H", "2i", 0.0217, 0.2542, 0.7937], ["H", "2i", 0.1827, 0.5112, 0.9313], ["H", "2i", 0.1804, 0.9419, 0.045], ["H", "2i", 0.2122, 0.8629, 0.6338], ["H", "2i", 0.2542, 0.7834, 0.0328], ["H", "2i", 0.2306, 0.0195, 0.4097], ["H", "2i", 0.2825, 1.008, 0.7668], ["H", "2i", 0.2636, 0.2613, 0.6283], ["H", "2i", 0.3315, 0.5265, 0.5684], ["H", "2i", 0.3881, 0.1937, 0.0352], ["H", "2i", 0.4726, 0.1715, 0.4435], ["H", "2i", 0.5122, 0.1589, 0.178], ["C", "2i", 0.0778, 0.369, 0.746], ["C", "2i", 0.1222, 0.6522, 0.3856], ["C", "2i", 0.3108, 0.3745, 0.7087], ["C", "2i", 0.488, 0.3566, 0.837], ["O", "2i", 0.1113, 0.8168, 0.004], ["O", "2i", 0.1185, 0.5232, 0.8348], ["O", "2i", 0.1834, 0.5222, 0.4091], ["O", "2i", 0.2168, 0.8818, 0.7303], ["O", "2i", 0.2129, 0.7997, 0.4636], ["O", "2i", 0.2978, 0.1417, 0.4013], ["O", "2i", 0.3272, 0.5137, 0.1003], ["O", "2i", 0.3541, 0.152, 0.1175], ["O", "2i", 0.416, 0.5319, 0.6668], ["O", "2i", 0.4336, 0.2099, 0.8752]], "relaxed_in": "r²SCAN+rVV10", "starting_structure": "a measured one from the Crystallography Open Database"}, "values": {"host_band_gap_eV": 6.14, "stable_charges": [0], "transition_levels": []}, "ground_state": {"method": "r²SCAN+rVV10", "program": "our DFT code", "energy_above_hull_meV_per_atom": 71, "magnetic_order": "none"}, "notes_on_the_results": {"notes": ["The defect is neutral at every Fermi level, with no level found in the gap. No positive state was found to be stable in the gap. No negative state was found to be stable in the gap.", "Counting from the valence-band top, the study from r²SCAN+rVV10's energies, in the same gap, has no level in the gap.", "At a charge of 0, its 2 nearest H (at first 0.98 Å away) move about 0.6 Å inwards, and two H have formed a bond of 0.75 Å.", "HSE06 often makes so wide a gap too narrow, by a few tenths of an eV or, in the widest, by over 2 eV, so levels may lie further from one edge or both than is given, and one just inside the true gap may be missed.", "The remaining notes are on the crystal's structure and ground state.", "Its volume ends 5% smaller than in the measured structure from which it began. The calculation leaves out thermal and zero-point expansion."]}, "run_times": {"this_property": ["Our DFT code, r²SCAN single point, 2 runs (54 atoms): 11 s (24 k-points) and 20 s (90 k-points) on 16 vCPUs (AMD EPYC).", "Our DFT code, r²SCAN single point with band energies, 3 runs (54 atoms, 24 k-points): from 12 s (bands at 15 k-points) to 31 s (bands at 114 k-points) on 16 vCPUs (AMD EPYC), summing to 57 s.", "Our DFT code, HSE06 single point with band energies (54 atoms, 12 k-points, bands at 2 k-points): 2.6 min on 16 vCPUs (AMD EPYC).", "Our DFT code, r²SCAN single point with band energies (54 atoms, 60 k-points, bands at 4 k-points): 13 s on 16 vCPUs (AMD EPYC).", "Our DFT code, r²SCAN DFPT Γ-point phonons, permittivity and Born charges with their ground state (54 atoms, 24 k-points, further k-points of its own for the field's response): 2.2 min on 16 vCPUs (AMD EPYC).", "pydefect, finite-size charge corrections, 10 runs: 2 to 3 s each on 4 vCPUs, summing to 23 s.", "Its runs, timed or not, include those on the perfect crystal, and the semilocal search for the defect's structures."]}}